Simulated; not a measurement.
{"material": "Pd₂Ga on AlN(0001)", "family": "contacts to nitride semiconductors", "design": {"semiconductor": "AlN", "face": "(0001)", "contact": "Pd2Ga"}, "name": "Pd₂Ga on AlN(0001)", "semiconductor": "AlN", "semiconductor_face": "(0001)", "contact": "Pd2Ga", "contact_structure": "relaxed from COD 8102983", "contact_space_group": "Pnma", "spin": "none, so any magnetic order is left out", "terminating_element": null, "segregated_element": null, "method": "Periodic cells of alternating semiconductor and contact, each with two interfaces and its own orientation of the contact, which takes the strain. The learned potential PET-MAD chose each cell's endings and arrangement. Our DFT code then relaxed all but the semiconductor's middle in r²SCAN (PAW, 480 eV). A barrier joins r²SCAN's Fermi level to the bulk's HSE06 band edges through the electrostatic potential in that middle, with spin–orbit coupling in the valence edge. It is the named face's, and the interface energy is the mean of that face's and the opposite one's. The interface energy is against the bulk semiconductor and the strained contact, whose strain energy is the learned potential's, at the chemical potentials given, which are in the middle of any range that is left free, and against the pure element for any added atoms. That with no reservoir has each cell at the potentials that favour it least, of those that the two crystals allow. A relaxation has settled once its forces are under 0.12 eV/Å and the next step promises under 0.03 eV, or once they are under 0.35 eV/Å and two steps have gained under 0.03 eV.", "check_against_measurements": {"summary": "This method failed its comparison with measurements on such contacts. Against published electron barriers of 13 contacts on GaN and AlN, it was 1.16 eV off (root mean square), though studies of n-type and p-type layers differ by more than that among themselves. Within one study, the difference between two contacts was 1.00 eV off, which is worse than the 0.42 eV of predicting none. AlGaN₂, BN, most compounds and interface energies are unchecked. That comparison came before the search was made to favour stoichiometric faces, and a rerun of most of its cases was still worse than predicting none. The calculated gaps of GaN and AlN are 3.15 and 5.61 eV, against a measured 3.43 (Liu et al., MRS Proceedings) and 6.02 (Physical Review B 82, 075208, 2010). So these values are this method's, and aren't known to be a real contact's.", "properties": {}}, "notes": ["on this polar face the barrier is rough, as the potential's slope in the semiconductor's middle is followed in a straight line to the face", "every interface is clean and at 0 K; the search lets the outer 3 to 4 Å of each crystal mix, which for a reactive metal can take up most or all of the contact, as that may be only 11 Å thick", "the search is short and can miss the lowest arrangement, and the barriers have no image lowering or band bending", "the k-mesh is shifted to leave out the zone's centre, so states at a band's very edge aren't sampled; a negative barrier means that the Fermi level lies in the band, and its size is rough", "VASP supplied the band edges' small steps from the k-mesh to the true extrema, and the spin–orbit shift", "in choosing the cells, any more or less N than a stoichiometric face has was priced at whichever end of the semiconductor's range of chemical potentials favours it least", "the search could add or remove outer atoms, so the element that meets the contact needn't be the one that usually ends this face"], "electron_barrier_eV": 2.51, "hole_barrier_eV": 3.09, "hse06_band_gap_eV": 5.61, "interface_energy_J_per_m2": 2.14, "interface_energy_with_no_reservoir_J_per_m2": 2.22, "values_are": "means over the cells", "cells_without_a_result": 0, "barrier_standard_error_eV": 0.19, "barrier_standard_error_is": "from the 0.27 eV by which such a contact's cells usually scatter", "chemical_potentials_against_the_elements_eV": {"Al": -1.63, "N": -1.63, "Pd": -0.49, "Ga": -0.98}, "cells": [{"contact_face": "(001)", "contact_strains_percent": [2.2, -2.9], "area_angstrom2": 66.8, "formula": "Al72Ga24N72Pd48", "electron_barrier_eV": 2.46, "hole_barrier_eV": 3.15, "interface_energy_J_per_m2": 2.21, "rough_electron_barrier_at_the_opposite_face_eV": 3.82, "k_mesh": [6, 2, 1], "largest_force_eV_per_angstrom": 0.013, "relaxation_settled": true, "thickest_mixed_layer_angstrom": 0.0, "contact_atoms": 72, "contact_atoms_over_3.6_angstrom_from_the_semiconductors": 50, "structure_from_the_learned_potential": {"lattice_angstrom": [[0.0, 5.38, 0.0], [-12.424, 0.0, 0.0], [-3.138, 1.902, 38.645]], "species": ["Pd", "Pd", "Pd", "Pd", "Pd", "Pd", "Ga", "Ga", "Ga", "Pd", "Pd", "Pd", "Pd", "Pd", "Pd", "Ga", "Ga", "Ga", "N", "N", "N", "N", "N", "N", "N", "N", "Al", "Al", "Al", "Al", "Al", "Al", "Al", "Al", "N", "N", "N", "N", "N", "N", "N", "N", "Al", "Al", "Al", "Al", "Al", "Al", "Al", "Al", "N", "N", "N", "N", "N", "N", "N", "N", "Al", "Al", "Al", "Al", "Al", "Al", "Al", "Al", "N", "N", "N", "N", "N", "N", "N", "N", "Al", "Al", "Al", "Al", "Al", "Al", "Al", "Al", "N", "N", "N", "N", "N", "N", "N", "N", "Al", "Al", "Al", "Al", "Al", "Al", "Al", "Al", "N", "N", "N", "N", "N", "N", "N", "N", "Al", "Al", "Al", "Al", "Al", "Al", "Al", "Al", "N", "N", "N", "N", "N", "N", "N", "N", "Al", "Al", "Al", "Al", "Al", "Al", "Al", "Al", "N", "N", "N", "N", "N", "N", "N", "N", "Al", "Al", "Al", "Al", "Al", "Al", "Al", "Al", "N", "N", "N", "N", "N", "N", "N", "N", "Al", "Al", "Al", "Al", "Al", "Al", "Al", "Al", "Pd", "Pd", "Pd", "Pd", "Pd", "Pd", "Ga", "Ga", "Ga", "Pd", "Pd", "Pd", "Pd", "Pd", "Pd", "Ga", "Ga", "Ga", "Pd", "Pd", "Pd", "Pd", "Pd", "Pd", "Ga", "Ga", "Ga", "Pd", "Pd", "Pd", "Pd", "Pd", "Pd", "Ga", "Ga", "Ga", "Pd", "Pd", "Pd", "Pd", "Pd", "Pd", "Ga", "Ga", "Ga", "Pd", "Pd", "Pd", "Pd", "Pd", "Pd", "Ga", "Ga", "Ga"], "cartesian_positions_angstrom": [[-8.757, 3.495, -14.984], [-0.534, 3.496, -14.982], [-4.646, 3.487, -14.944], [-8.806, 0.823, -14.426], [-0.487, 0.824, -14.424], [-4.643, 0.783, -14.331], [-6.701, 2.103, -13.569], [-2.589, 2.106, -13.567], [-10.859, 2.022, -13.489], [-10.86, 4.509, -13.434], [-2.568, 4.686, -13.195], [-6.728, 4.692, -13.192], [-4.652, 2.781, -12.286], [-8.666, 2.744, -12.245], [-0.627, 2.743, -12.234], [-0.341, 0.0, -12.084], [-8.96, 0.005, -12.084], [-4.652, 0.203, -11.784], [-6.101, 5.373, -10.287], [-3.216, 5.373, -10.282], [-10.875, 2.686, -10.235], [-9.278, 0.004, -10.213], [-1.541, 2.681, -10.209], [-7.779, 2.682, -10.21], [-0.04, 0.005, -10.211], [-4.659, 2.676, -10.141], [-6.227, 1.787, -9.699], [-3.092, 1.787, -9.696], [-10.871, 4.45, -9.701], [-1.63, 4.462, -9.696], [-7.687, 4.462, -9.696], [-9.338, 1.824, -9.658], [-12.407, 1.823, -9.653], [-4.66, 4.416, -9.524], [-10.87, 4.495, -7.787], [-7.743, 4.489, -7.784], [-1.574, 4.489, -7.784], [-6.218, 1.782, -7.768], [-3.1, 1.782, -7.766], [-9.319, 1.792, -7.751], [-12.424, 1.792, -7.748], [-4.659, 4.47, -7.676], [-9.312, -0.0, -7.19], [-7.763, 2.69, -7.187], [-0.006, -0.001, -7.189], [-1.555, 2.691, -7.186], [-10.871, 2.696, -7.188], [-4.659, 2.658, -7.16], [-3.099, 0.006, -7.148], [-6.219, 0.006, -7.149], [-9.317, -0.003, -5.281], [-10.871, 2.693, -5.278], [-6.217, 5.379, -5.257], [-7.764, 2.692, -5.277], [-3.101, 5.379, -5.257], [-4.659, 2.678, -5.261], [-0.001, -0.003, -5.281], [-1.554, 2.692, -5.276], [-10.871, 4.483, -4.688], [0.001, 1.793, -4.692], [-7.77, 4.481, -4.681], [-9.32, 1.793, -4.692], [-4.66, 4.478, -4.684], [-6.216, 1.793, -4.678], [-1.549, 4.481, -4.68], [-3.102, 1.793, -4.677], [-10.871, 4.483, -2.781], [0.0, 1.793, -2.781], [-7.765, 4.483, -2.781], [-9.318, 1.793, -2.781], [-4.659, 4.483, -2.781], [-6.212, 1.793, -2.781], [-1.553, 4.483, -2.781], [-3.106, 1.793, -2.781], [-9.318, 0.0, -2.193], [-10.871, 2.69, -2.193], [-6.212, 5.38, -2.193], [-7.765, 2.69, -2.193], [-3.106, 5.38, -2.193], [-4.659, 2.69, -2.193], [0.0, 0.0, -2.193], [-1.553, 2.69, -2.193], [-9.318, 0.0, -0.294], [-10.871, 2.69, -0.294], [-6.212, 5.38, -0.294], [-7.765, 2.69, -0.294], [-3.106, 5.38, -0.294], [-4.659, 2.69, -0.294], [0.0, 0.0, -0.294], [-1.553, 2.69, -0.294], [-10.871, 4.483, 0.294], [0.0, 1.793, 0.294], [-7.765, 4.483, 0.294], [-9.318, 1.793, 0.294], [-4.659, 4.483, 0.294], [-6.212, 1.793, 0.294], [-1.553, 4.483, 0.294], [-3.106, 1.793, 0.294], [-10.871, 4.483, 2.193], [0.0, 1.793, 2.193], [-7.765, 4.483, 2.193], [-9.318, 1.793, 2.193], [-4.659, 4.483, 2.193], [-6.212, 1.793, 2.193], [-1.553, 4.483, 2.193], [-3.106, 1.793, 2.193], [-9.318, 0.0, 2.781], [-10.871, 2.69, 2.781], [-6.212, 5.38, 2.781], [-7.765, 2.69, 2.781], [-3.106, 5.38, 2.781], [-4.659, 2.69, 2.781], [0.0, 0.0, 2.781], [-1.553, 2.69, 2.781], [-9.321, 0.0, 4.689], [-10.874, 2.69, 4.689], [-6.209, 5.38, 4.688], [-7.765, 2.685, 4.686], [-3.103, 5.381, 4.694], [-4.656, 2.69, 4.689], [-0.003, 0.001, 4.694], [-1.553, 2.696, 4.694], [-10.875, 4.482, 5.263], [-0.002, 1.795, 5.265], [-7.765, 4.481, 5.246], [-9.322, 1.794, 5.26], [-4.655, 4.482, 5.262], [-6.208, 1.795, 5.26], [-1.553, 4.487, 5.278], [-3.104, 1.795, 5.264], [-7.764, 4.475, 7.149], [-3.1, 1.798, 7.181], [-0.004, 1.798, 7.182], [-10.872, 4.482, 7.181], [-4.656, 4.482, 7.178], [-9.326, 1.796, 7.179], [-6.203, 1.796, 7.178], [-1.553, 4.494, 7.212], [-6.222, 5.373, 7.712], [-9.306, 5.373, 7.714], [-7.765, 2.691, 7.724], [-1.553, 2.691, 7.754], [-10.882, 2.692, 7.75], [-4.647, 2.692, 7.748], [-3.12, 0.014, 7.755], [-12.41, 0.014, 7.755], [-6.249, 5.362, 9.63], [-9.279, 5.362, 9.633], [-7.765, 2.666, 9.654], [-1.553, 2.692, 9.688], [-4.623, 2.683, 9.691], [-10.907, 2.683, 9.695], [-3.145, 0.014, 9.696], [-12.387, 0.015, 9.697], [-1.555, 4.536, 10.198], [-6.208, 1.768, 10.2], [-9.322, 1.767, 10.203], [-10.822, 4.494, 10.263], [-4.71, 4.492, 10.265], [-7.762, 4.434, 10.298], [-3.097, 1.783, 10.366], [-0.011, 1.783, 10.368], [-1.559, 3.03, 12.134], [-9.798, 3.169, 12.219], [-5.765, 3.174, 12.22], [-5.726, 0.473, 12.501], [-9.828, 0.47, 12.508], [-1.571, 0.387, 12.532], [-3.657, 4.52, 13.255], [-11.9, 4.522, 13.256], [-7.778, 4.537, 13.302], [-3.652, 1.95, 13.616], [-11.904, 1.946, 13.62], [-7.778, 1.955, 13.708], [-1.569, 3.79, 14.719], [-9.855, 3.819, 14.823], [-5.707, 3.82, 14.825], [-5.692, 1.268, 15.023], [-9.862, 1.269, 15.026], [-1.565, 1.282, 15.014], [-7.779, 0.006, 15.843], [-11.94, -0.001, 15.82], [-3.617, -0.001, 15.818], [-7.781, 2.694, 16.488], [-11.925, 2.686, 16.438], [-3.637, 2.686, 16.437], [-5.707, 3.958, 17.328], [-9.856, 3.959, 17.327], [-1.569, 3.97, 17.262], [-5.706, 1.121, 17.584], [-9.856, 1.121, 17.586], [-1.57, 1.131, 17.571], [-7.782, 4.713, 18.637], [-11.928, 4.71, 18.621], [-3.637, 4.71, 18.621], [-7.781, 1.861, 18.945], [-11.922, 1.876, 18.914], [-3.641, 1.876, 18.914], [-5.716, 3.133, 19.761], [-9.85, 3.132, 19.76], [-1.571, 3.136, 19.74], [-5.718, 0.448, 20.373], [-9.848, 0.447, 20.374], [-1.572, 0.444, 20.321], [-7.782, 4.556, 21.197], [-11.919, 4.558, 21.183], [-3.646, 4.559, 21.184], [-7.782, 2.004, 21.518], [-11.906, 2.012, 21.478], [-3.659, 2.012, 21.48], [-5.722, 3.823, 22.523], [-9.844, 3.822, 22.523], [-1.571, 3.854, 22.514], [-5.722, 1.299, 22.886], [-9.841, 1.299, 22.888], [-1.569, 1.296, 22.73]]}, "structure_relaxed_in_r2scan": {"lattice_angstrom": [[0.0, 5.38, 0.0], [-12.424, 0.0, 0.0], [-3.129, 1.908, 38.682]], "species": ["Pd", "Pd", "Pd", "Pd", "Pd", "Pd", "Ga", "Ga", "Ga", "Pd", "Pd", "Pd", "Pd", "Pd", "Pd", "Ga", "Ga", "Ga", "N", "N", "N", "N", "N", "N", "N", "N", "Al", "Al", "Al", "Al", "Al", "Al", "Al", "Al", "N", "N", "N", "N", "N", "N", "N", "N", "Al", "Al", "Al", "Al", "Al", "Al", "Al", "Al", "N", "N", "N", "N", "N", "N", "N", "N", "Al", "Al", "Al", "Al", "Al", "Al", "Al", "Al", "N", "N", "N", "N", "N", "N", "N", "N", "Al", "Al", "Al", "Al", "Al", "Al", "Al", "Al", "N", "N", "N", "N", "N", "N", "N", "N", "Al", "Al", "Al", "Al", "Al", "Al", "Al", "Al", "N", "N", "N", "N", "N", "N", "N", "N", "Al", "Al", "Al", "Al", "Al", "Al", "Al", "Al", "N", "N", "N", "N", "N", "N", "N", "N", "Al", "Al", "Al", "Al", "Al", "Al", "Al", "Al", "N", "N", "N", "N", "N", "N", "N", "N", "Al", "Al", "Al", "Al", "Al", "Al", "Al", "Al", "N", "N", "N", "N", "N", "N", "N", "N", "Al", "Al", "Al", "Al", "Al", "Al", "Al", "Al", "Pd", "Pd", "Pd", "Pd", "Pd", "Pd", "Ga", "Ga", "Ga", "Pd", "Pd", "Pd", "Pd", "Pd", "Pd", "Ga", "Ga", "Ga", "Pd", "Pd", "Pd", "Pd", "Pd", "Pd", "Ga", "Ga", "Ga", "Pd", "Pd", "Pd", "Pd", "Pd", "Pd", "Ga", "Ga", "Ga", "Pd", "Pd", "Pd", "Pd", "Pd", "Pd", "Ga", "Ga", "Ga", "Pd", "Pd", "Pd", "Pd", "Pd", "Pd", "Ga", "Ga", "Ga"], "cartesian_positions_angstrom": [[-8.771, 3.51, -15.004], [-0.533, 3.51, -15.004], [-4.652, 3.512, -14.964], [-8.808, 0.829, -14.401], [-0.497, 0.829, -14.4], [-4.65, 0.812, -14.314], [-6.714, 2.143, -13.598], [-2.588, 2.143, -13.595], [-10.864, 2.05, -13.554], [-10.864, 4.53, -13.418], [-2.575, 4.688, -13.22], [-6.729, 4.691, -13.22], [-4.653, 2.799, -12.275], [-8.693, 2.771, -12.24], [-0.608, 2.772, -12.236], [-0.362, 0.021, -12.075], [-8.945, 0.023, -12.075], [-4.654, 0.199, -11.795], [-6.101, 5.38, -10.266], [-3.216, 5.38, -10.265], [-10.872, 2.696, -10.206], [-9.273, 0.014, -10.206], [-1.536, 2.688, -10.21], [-7.781, 2.688, -10.21], [-0.043, 0.014, -10.205], [-4.658, 2.679, -10.135], [-6.227, 1.791, -9.69], [-3.09, 1.792, -9.69], [-10.87, 4.464, -9.703], [-1.633, 4.467, -9.693], [-7.684, 4.467, -9.693], [-9.332, 1.829, -9.648], [-12.409, 1.829, -9.646], [-4.659, 4.42, -9.524], [-10.87, 4.498, -7.781], [-7.744, 4.49, -7.776], [-1.573, 4.49, -7.776], [-6.218, 1.785, -7.756], [-3.099, 1.785, -7.756], [-9.318, 1.794, -7.742], [-12.423, 1.794, -7.741], [-4.659, 4.472, -7.67], [-9.312, 0.001, -7.188], [-7.762, 2.692, -7.183], [-0.005, 0.001, -7.187], [-1.556, 2.693, -7.183], [-10.87, 2.699, -7.186], [-4.659, 2.661, -7.159], [-3.099, 0.007, -7.148], [-6.218, 0.007, -7.148], [-9.317, -0.003, -5.276], [-10.87, 2.694, -5.274], [-6.216, 5.381, -5.252], [-7.764, 2.693, -5.272], [-3.101, 5.381, -5.252], [-4.659, 2.679, -5.257], [-0.0, -0.003, -5.276], [-1.554, 2.694, -5.272], [-10.87, 4.484, -4.689], [0.001, 1.794, -4.694], [-7.768, 4.482, -4.682], [-9.318, 1.794, -4.694], [-4.659, 4.479, -4.687], [-6.215, 1.794, -4.68], [-1.549, 4.482, -4.682], [-3.102, 1.794, -4.68], [-10.871, 4.483, -2.781], [0.0, 1.793, -2.781], [-7.765, 4.483, -2.781], [-9.318, 1.793, -2.781], [-4.659, 4.483, -2.781], [-6.212, 1.793, -2.781], [-1.553, 4.483, -2.781], [-3.106, 1.793, -2.781], [-9.318, 0.0, -2.193], [-10.871, 2.69, -2.193], [-6.212, 5.38, -2.193], [-7.765, 2.69, -2.193], [-3.106, 5.38, -2.193], [-4.659, 2.69, -2.193], [0.0, 0.0, -2.193], [-1.553, 2.69, -2.193], [-9.318, 0.0, -0.294], [-10.871, 2.69, -0.294], [-6.212, 5.38, -0.294], [-7.765, 2.69, -0.294], [-3.106, 5.38, -0.294], [-4.659, 2.69, -0.294], [0.0, 0.0, -0.294], [-1.553, 2.69, -0.294], [-10.871, 4.483, 0.294], [0.0, 1.793, 0.294], [-7.765, 4.483, 0.294], [-9.318, 1.793, 0.294], [-4.659, 4.483, 0.294], [-6.212, 1.793, 0.294], [-1.553, 4.483, 0.294], [-3.106, 1.793, 0.294], [-10.871, 4.483, 2.193], [0.0, 1.793, 2.193], [-7.765, 4.483, 2.193], [-9.318, 1.793, 2.193], [-4.659, 4.483, 2.193], [-6.212, 1.793, 2.193], [-1.553, 4.483, 2.193], [-3.106, 1.793, 2.193], [-9.318, 0.0, 2.781], [-10.871, 2.69, 2.781], [-6.212, 5.38, 2.781], [-7.765, 2.69, 2.781], [-3.106, 5.38, 2.781], [-4.659, 2.69, 2.781], [0.0, 0.0, 2.781], [-1.553, 2.69, 2.781], [-9.321, -0.001, 4.685], [-10.873, 2.689, 4.685], [-6.21, 5.378, 4.685], [-7.765, 2.685, 4.683], [-3.104, 5.377, 4.687], [-4.657, 2.689, 4.685], [-0.002, -0.002, 4.687], [-1.553, 2.693, 4.689], [-10.874, 4.481, 5.269], [-0.002, 1.79, 5.266], [-7.765, 4.479, 5.255], [-9.322, 1.793, 5.265], [-4.656, 4.481, 5.268], [-6.209, 1.793, 5.265], [-1.553, 4.485, 5.28], [-3.104, 1.79, 5.266], [-7.765, 4.474, 7.152], [-3.101, 1.787, 7.169], [-0.005, 1.787, 7.169], [-10.872, 4.48, 7.178], [-4.658, 4.48, 7.176], [-9.325, 1.792, 7.172], [-6.205, 1.793, 7.172], [-1.553, 4.489, 7.199], [-6.221, 5.373, 7.734], [-9.308, 5.373, 7.735], [-7.765, 2.686, 7.741], [-1.553, 2.684, 7.755], [-10.886, 2.685, 7.758], [-4.644, 2.685, 7.757], [-3.117, 0.005, 7.775], [-12.413, 0.005, 7.776], [-6.25, 5.366, 9.636], [-9.278, 5.365, 9.639], [-7.766, 2.665, 9.645], [-1.552, 2.68, 9.654], [-4.617, 2.672, 9.667], [-10.914, 2.672, 9.668], [-3.144, 0.0, 9.698], [-12.388, 0.001, 9.699], [-1.554, 4.512, 10.232], [-6.203, 1.777, 10.237], [-9.327, 1.777, 10.239], [-10.817, 4.476, 10.274], [-4.714, 4.475, 10.275], [-7.763, 4.431, 10.301], [-3.086, 1.78, 10.367], [-0.02, 1.78, 10.371], [-1.566, 3.041, 12.195], [-9.796, 3.166, 12.247], [-5.764, 3.171, 12.246], [-5.725, 0.464, 12.544], [-9.834, 0.46, 12.545], [-1.569, 0.388, 12.559], [-3.65, 4.514, 13.285], [-11.91, 4.513, 13.286], [-7.78, 4.525, 13.309], [-3.659, 1.949, 13.623], [-11.9, 1.946, 13.622], [-7.779, 1.966, 13.72], [-1.568, 3.818, 14.76], [-9.849, 3.839, 14.838], [-5.71, 3.84, 14.84], [-5.7, 1.306, 15.065], [-9.859, 1.306, 15.066], [-1.568, 1.324, 15.045], [-7.78, 0.015, 15.839], [-11.933, 0.014, 15.813], [-3.626, 0.015, 15.813], [-7.78, 2.711, 16.498], [-11.923, 2.7, 16.449], [-3.637, 2.701, 16.45], [-5.706, 3.989, 17.344], [-9.855, 3.989, 17.343], [-1.568, 3.996, 17.292], [-5.708, 1.132, 17.607], [-9.853, 1.132, 17.607], [-1.568, 1.138, 17.58], [-7.78, 4.733, 18.655], [-11.929, 4.729, 18.638], [-3.632, 4.728, 18.638], [-7.78, 1.862, 18.96], [-11.921, 1.868, 18.933], [-3.639, 1.867, 18.934], [-5.708, 3.147, 19.762], [-9.852, 3.147, 19.762], [-1.569, 3.143, 19.745], [-5.714, 0.459, 20.42], [-9.848, 0.459, 20.42], [-1.569, 0.451, 20.358], [-7.781, 4.569, 21.224], [-11.914, 4.57, 21.21], [-3.647, 4.57, 21.21], [-7.781, 2.049, 21.527], [-11.91, 2.054, 21.506], [-3.651, 2.054, 21.507], [-5.722, 3.834, 22.559], [-9.839, 3.833, 22.558], [-1.569, 3.855, 22.544], [-5.726, 1.325, 22.884], [-9.836, 1.325, 22.885], [-1.568, 1.308, 22.746]]}}, {"contact_face": "(011)", "contact_strains_percent": [6.0, -2.9], "area_angstrom2": 50.1, "formula": "Al54Ga16N54Pd30", "electron_barrier_eV": 2.57, "hole_barrier_eV": 3.04, "interface_energy_J_per_m2": 2.07, "rough_electron_barrier_at_the_opposite_face_eV": 3.3, "k_mesh": [6, 4, 1], "largest_force_eV_per_angstrom": 0.031, "relaxation_settled": true, "thickest_mixed_layer_angstrom": 0.0, "contact_atoms": 46, "contact_atoms_over_3.6_angstrom_from_the_semiconductors": 32, "structure_from_the_learned_potential": {"lattice_angstrom": [[0.0, 5.38, 0.0], [-9.318, 0.0, 0.0], [1.293, -1.169, 36.64]], "species": ["Pd", "Pd", "Pd", "Pd", "Pd", "Pd", "Ga", "Ga", "Ga", "Ga", "N", "N", "N", "N", "N", "N", "Al", "Al", "Al", "Al", "Al", "Al", "N", "N", "N", "N", "N", "N", "Al", "Al", "Al", "Al", "Al", "Al", "N", "N", "N", "N", "N", "N", "Al", "Al", "Al", "Al", "Al", "Al", "N", "N", "N", "N", "N", "N", "Al", "Al", "Al", "Al", "Al", "Al", "N", "N", "N", "N", "N", "N", "Al", "Al", "Al", "Al", "Al", "Al", "N", "N", "N", "N", "N", "N", "Al", "Al", "Al", "Al", "Al", "Al", "N", "N", "N", "N", "N", "N", "Al", "Al", "Al", "Al", "Al", "Al", "N", "N", "N", "N", "N", "N", "Al", "Al", "Al", "Al", "Al", "Al", "N", "N", "N", "N", "N", "N", "Al", "Al", "Al", "Al", "Al", "Al", "Pd", "Pd", "Pd", "Pd", "Pd", "Pd", "Ga", "Ga", "Ga", "Ga", "Pd", "Pd", "Pd", "Pd", "Pd", "Pd", "Pd", "Pd", "Ga", "Ga", "Ga", "Ga", "Pd", "Pd", "Pd", "Pd", "Pd", "Pd", "Pd", "Pd", "Ga", "Ga", "Ga", "Ga", "Pd", "Pd"], "cartesian_positions_angstrom": [[-2.65, 4.164, -14.042], [-7.296, 1.136, -13.999], [-2.034, 1.439, -13.935], [-6.479, 3.856, -13.88], [-9.343, 4.928, -12.522], [-4.537, 2.356, -12.374], [-7.907, 2.787, -12.21], [-6.007, 0.207, -12.148], [-3.173, 0.239, -12.113], [-1.589, 2.97, -12.128], [-0.001, 5.365, -10.27], [-7.779, 2.678, -10.284], [-6.199, -0.0, -10.244], [-1.56, 2.699, -10.229], [-3.099, 0.001, -10.208], [-4.659, 2.681, -10.198], [-7.786, 4.493, -9.698], [-0.006, 1.752, -9.693], [-6.201, 1.808, -9.667], [-4.655, 4.452, -9.653], [-1.52, 4.504, -9.646], [-3.128, 1.811, -9.634], [-7.761, 4.477, -7.792], [-0.001, 1.79, -7.79], [-6.223, 1.791, -7.772], [-4.658, 4.485, -7.762], [-1.553, 4.482, -7.759], [-3.099, 1.791, -7.749], [-7.771, 2.689, -7.178], [-6.216, 5.377, -7.175], [-9.312, -0.001, -7.179], [-4.663, 2.688, -7.171], [-1.547, 2.688, -7.167], [-3.105, -0.002, -7.161], [-6.214, 5.378, -5.277], [-7.767, 2.69, -5.28], [-3.106, 5.377, -5.268], [-4.662, 2.687, -5.274], [0.003, -0.0, -5.28], [-1.55, 2.688, -5.272], [-7.765, 4.482, -4.68], [0.001, 1.792, -4.679], [-4.661, 4.481, -4.68], [-6.214, 1.792, -4.681], [-1.551, 4.482, -4.68], [-3.106, 1.792, -4.68], [-7.765, 4.483, -2.781], [0.0, 1.793, -2.781], [-4.659, 4.483, -2.781], [-6.212, 1.793, -2.781], [-1.553, 4.483, -2.781], [-3.106, 1.793, -2.781], [-6.212, 5.38, -2.193], [-7.765, 2.69, -2.193], [-3.106, 5.38, -2.193], [-4.659, 2.69, -2.193], [0.0, 0.0, -2.193], [-1.553, 2.69, -2.193], [-6.212, 5.38, -0.294], [-7.765, 2.69, -0.294], [-3.106, 5.38, -0.294], [-4.659, 2.69, -0.294], [0.0, 0.0, -0.294], [-1.553, 2.69, -0.294], [-7.765, 4.483, 0.294], [0.0, 1.793, 0.294], [-4.659, 4.483, 0.294], [-6.212, 1.793, 0.294], [-1.553, 4.483, 0.294], [-3.106, 1.793, 0.294], [-7.765, 4.483, 2.193], [0.0, 1.793, 2.193], [-4.659, 4.483, 2.193], [-6.212, 1.793, 2.193], [-1.553, 4.483, 2.193], [-3.106, 1.793, 2.193], [-6.212, 5.38, 2.781], [-7.765, 2.69, 2.781], [-3.106, 5.38, 2.781], [-4.659, 2.69, 2.781], [0.0, 0.0, 2.781], [-1.553, 2.69, 2.781], [-6.213, 5.379, 4.688], [-7.768, 2.689, 4.692], [-3.105, 5.38, 4.689], [-4.659, 2.693, 4.693], [-0.0, 0.001, 4.692], [-1.551, 2.689, 4.69], [-7.767, 4.483, 5.262], [-0.001, 1.792, 5.271], [-4.659, 4.489, 5.263], [-6.215, 1.793, 5.254], [-1.552, 4.482, 5.259], [-3.103, 1.794, 5.257], [-6.214, 1.795, 7.166], [-1.552, 4.479, 7.173], [-3.102, 1.797, 7.172], [-7.766, 4.48, 7.18], [-4.659, 4.499, 7.187], [-0.002, 1.789, 7.203], [-4.661, 2.694, 7.704], [-3.091, 0.008, 7.736], [-7.756, 2.69, 7.74], [-6.224, 0.012, 7.74], [-0.004, 5.363, 7.748], [-1.561, 2.696, 7.751], [-4.666, 2.701, 9.622], [-3.071, 0.014, 9.671], [-0.008, 5.342, 9.678], [-6.233, 0.021, 9.68], [-7.736, 2.672, 9.682], [-1.567, 2.682, 9.692], [-4.664, 4.52, 10.176], [-0.009, 1.775, 10.19], [-3.122, 1.81, 10.261], [-6.185, 1.796, 10.298], [-7.743, 4.455, 10.316], [-1.569, 4.448, 10.374], [-9.227, -0.023, 12.181], [-4.582, 2.971, 12.153], [-3.976, 0.324, 12.343], [-8.488, 2.669, 12.374], [-2.002, 3.762, 13.024], [-6.647, 4.606, 13.088], [-1.707, 1.31, 13.259], [-6.324, 1.66, 13.351], [-8.946, 3.976, 14.422], [-4.272, 4.373, 14.392], [-8.547, 1.063, 14.629], [-3.869, 1.905, 14.609], [-1.936, 5.278, 15.468], [-6.612, 3.068, 15.502], [-1.303, 2.592, 15.704], [-5.941, 0.37, 15.737], [-3.991, 3.743, 16.788], [-8.619, 4.611, 16.846], [-3.635, 1.171, 16.969], [-8.289, 1.793, 17.006], [-1.574, 3.868, 17.836], [-6.248, 4.485, 17.908], [-1.235, 1.04, 18.048], [-5.915, 1.926, 18.077], [-3.954, 5.278, 19.099], [-8.539, 3.046, 19.177], [-3.285, 2.59, 19.267], [-7.956, 0.37, 19.444], [-5.987, 3.762, 20.312], [-1.316, 4.548, 20.23], [-5.678, 1.24, 20.486], [-0.957, 1.705, 20.456], [-3.496, 3.952, 21.47], [-8.207, 4.378, 21.611], [-3.274, 1.045, 21.58], [-7.914, 1.9, 21.869]]}, "structure_relaxed_in_r2scan": {"lattice_angstrom": [[0.0, 5.38, 0.0], [-9.318, 0.0, 0.0], [1.366, -1.166, 36.644]], "species": ["Pd", "Pd", "Pd", "Pd", "Pd", "Pd", "Ga", "Ga", "Ga", "Ga", "N", "N", "N", "N", "N", "N", "Al", "Al", "Al", "Al", "Al", "Al", "N", "N", "N", "N", "N", "N", "Al", "Al", "Al", "Al", "Al", "Al", "N", "N", "N", "N", "N", "N", "Al", "Al", "Al", "Al", "Al", "Al", "N", "N", "N", "N", "N", "N", "Al", "Al", "Al", "Al", "Al", "Al", "N", "N", "N", "N", "N", "N", "Al", "Al", "Al", "Al", "Al", "Al", "N", "N", "N", "N", "N", "N", "Al", "Al", "Al", "Al", "Al", "Al", "N", "N", "N", "N", "N", "N", "Al", "Al", "Al", "Al", "Al", "Al", "N", "N", "N", "N", "N", "N", "Al", "Al", "Al", "Al", "Al", "Al", "N", "N", "N", "N", "N", "N", "Al", "Al", "Al", "Al", "Al", "Al", "Pd", "Pd", "Pd", "Pd", "Pd", "Pd", "Ga", "Ga", "Ga", "Ga", "Pd", "Pd", "Pd", "Pd", "Pd", "Pd", "Pd", "Pd", "Ga", "Ga", "Ga", "Ga", "Pd", "Pd", "Pd", "Pd", "Pd", "Pd", "Pd", "Pd", "Ga", "Ga", "Ga", "Ga", "Pd", "Pd"], "cartesian_positions_angstrom": [[-2.648, 4.167, -14.034], [-7.315, 1.12, -13.95], [-2.091, 1.442, -13.907], [-6.48, 3.837, -13.836], [-9.364, 4.956, -12.504], [-4.471, 2.378, -12.357], [-7.962, 2.786, -12.205], [-5.974, 0.209, -12.141], [-3.187, 0.185, -12.091], [-1.604, 2.974, -12.12], [-0.002, 5.369, -10.242], [-7.781, 2.683, -10.275], [-6.196, 0.007, -10.23], [-1.56, 2.702, -10.213], [-3.098, 0.006, -10.176], [-4.656, 2.684, -10.173], [-7.783, 4.496, -9.702], [-0.007, 1.758, -9.687], [-6.204, 1.812, -9.668], [-4.655, 4.458, -9.642], [-1.521, 4.505, -9.637], [-3.124, 1.812, -9.628], [-7.759, 4.478, -7.781], [-0.0, 1.794, -7.773], [-6.224, 1.794, -7.761], [-4.659, 4.487, -7.743], [-1.551, 4.482, -7.74], [-3.099, 1.794, -7.732], [-7.769, 2.692, -7.177], [-6.217, 5.38, -7.176], [-9.309, 0.0, -7.181], [-4.664, 2.688, -7.172], [-1.546, 2.689, -7.163], [-3.104, -0.001, -7.16], [-6.214, 5.38, -5.271], [-7.767, 2.692, -5.272], [-3.106, 5.378, -5.261], [-4.661, 2.689, -5.268], [0.004, 0.002, -5.274], [-1.549, 2.689, -5.263], [-7.764, 4.484, -4.683], [0.002, 1.793, -4.682], [-4.661, 4.482, -4.684], [-6.214, 1.794, -4.685], [-1.55, 4.484, -4.684], [-3.106, 1.793, -4.684], [-7.765, 4.483, -2.781], [0.0, 1.793, -2.781], [-4.659, 4.483, -2.781], [-6.212, 1.793, -2.781], [-1.553, 4.483, -2.781], [-3.106, 1.793, -2.781], [-6.212, 5.38, -2.193], [-7.765, 2.69, -2.193], [-3.106, 5.38, -2.193], [-4.659, 2.69, -2.193], [0.0, 0.0, -2.193], [-1.553, 2.69, -2.193], [-6.212, 5.38, -0.294], [-7.765, 2.69, -0.294], [-3.106, 5.38, -0.294], [-4.659, 2.69, -0.294], [0.0, 0.0, -0.294], [-1.553, 2.69, -0.294], [-7.765, 4.483, 0.294], [0.0, 1.793, 0.294], [-4.659, 4.483, 0.294], [-6.212, 1.793, 0.294], [-1.553, 4.483, 0.294], [-3.106, 1.793, 0.294], [-7.765, 4.483, 2.193], [0.0, 1.793, 2.193], [-4.659, 4.483, 2.193], [-6.212, 1.793, 2.193], [-1.553, 4.483, 2.193], [-3.106, 1.793, 2.193], [-6.212, 5.38, 2.781], [-7.765, 2.69, 2.781], [-3.106, 5.38, 2.781], [-4.659, 2.69, 2.781], [0.0, 0.0, 2.781], [-1.553, 2.69, 2.781], [-6.215, 5.378, 4.681], [-7.77, 2.689, 4.684], [-3.105, 5.378, 4.682], [-4.659, 2.691, 4.687], [-0.001, 0.001, 4.686], [-1.551, 2.688, 4.682], [-7.767, 4.481, 5.27], [-0.002, 1.791, 5.28], [-4.66, 4.489, 5.268], [-6.217, 1.791, 5.261], [-1.553, 4.479, 5.269], [-3.102, 1.792, 5.264], [-6.218, 1.791, 7.16], [-1.554, 4.473, 7.171], [-3.101, 1.792, 7.165], [-7.768, 4.478, 7.174], [-4.662, 4.496, 7.174], [-0.003, 1.788, 7.195], [-4.661, 2.691, 7.712], [-3.094, 0.002, 7.759], [-7.76, 2.689, 7.763], [-6.226, 0.006, 7.765], [-0.006, 5.362, 7.769], [-1.56, 2.689, 7.779], [-4.663, 2.699, 9.599], [-3.075, -0.0, 9.667], [-0.009, 5.342, 9.669], [-6.232, 0.016, 9.678], [-7.736, 2.677, 9.678], [-1.566, 2.668, 9.697], [-4.666, 4.508, 10.224], [-0.001, 1.767, 10.231], [-3.136, 1.8, 10.272], [-6.178, 1.802, 10.282], [-7.751, 4.459, 10.362], [-1.564, 4.441, 10.402], [-9.236, -0.015, 12.275], [-4.589, 3.004, 12.226], [-3.976, 0.362, 12.379], [-8.546, 2.676, 12.439], [-2.012, 3.756, 13.046], [-6.656, 4.62, 13.088], [-1.723, 1.313, 13.318], [-6.357, 1.667, 13.357], [-8.904, 4.005, 14.49], [-4.244, 4.383, 14.429], [-8.538, 1.075, 14.708], [-3.89, 1.91, 14.668], [-1.931, 5.305, 15.507], [-6.594, 3.049, 15.53], [-1.32, 2.629, 15.72], [-5.965, 0.345, 15.761], [-4.004, 3.743, 16.821], [-8.616, 4.623, 16.914], [-3.65, 1.177, 17.011], [-8.304, 1.815, 17.054], [-1.583, 3.896, 17.861], [-6.225, 4.482, 17.957], [-1.228, 1.058, 18.078], [-5.922, 1.937, 18.106], [-3.946, 5.3, 19.138], [-8.506, 3.029, 19.248], [-3.28, 2.613, 19.29], [-7.93, 0.359, 19.495], [-5.946, 3.754, 20.355], [-1.286, 4.565, 20.241], [-5.667, 1.245, 20.525], [-0.964, 1.713, 20.482], [-3.438, 3.951, 21.496], [-8.182, 4.371, 21.638], [-3.239, 1.045, 21.595], [-7.855, 1.891, 21.94]]}}], "notes_on_the_results": {"notes": ["the search could add or remove atoms at the chemical potentials given, as if from a reservoir, and the interface energy includes what that gained; had the two crystals been their only source, with pure elements left over, the same cells would give 2.22 J/m², or less if those elements reacted in turn"]}, "run_times": ["structure search with the learned potential PET-MAD, 2 runs (154 to 216 atoms): 1,019 to 1,252 s each on 16 vCPUs (AMD EPYC).", "r²SCAN relaxation in our DFT code, 2 runs (154 to 216 atoms): 432 to 685 s each on 16 vCPUs (AMD EPYC, Intel Xeon).", "r²SCAN single point in our DFT code (216 atoms): 823 s on 16 vCPUs (AMD EPYC).", "r²SCAN single point in our DFT code (154 atoms): 204 s on 16 vCPUs (AMD EPYC)."]}